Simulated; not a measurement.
{"formula": "Fe3Rh12Ga", "space_group": "P4/mmm", "property": "magnetic ground state among collinear orders", "method": {"name": "r²SCAN", "program": "dft", "known_error": "On metals of V to Ni other than oxides and halides in our tests, it told rightly whether a magnet has a net moment or is an antiferromagnet in 82 of 96, made strong magnets' net moments 14% too large on average, and gave moments to 13 of 22 that have no magnetic order. Its competing phases and elements may have used any of our builds. Put on one zero, their energies agreed within 0.13 meV per atom in nine of ten, but about one magnetic run in fifty ended in another state."}, "notes": ["The moments are spins alone, and a site's is that within a sphere whose radius is about 0.4 of its atom's shortest bond.", "A label such as Fe1 counts that element's sites, in the structure's order.", "The polarisation is averaged over about 0.1 eV.", "Moments that are too large can reverse the polarisation's sign, as they do in iron.", "r²SCAN puts the magnetic metals Cr, Fe and Co too low in energy beside many of their compounds, so one that has been made can seem unstable, most of all where that element is among its competing phases.", "In our tests r²SCAN made most magnetic metals' net moments too large, a few by over half. A weak moment can be several times too large, and even a large one may not be real."], "caution": "Some of these results are doubtful; see the notes after them.", "values": {"magnetic_order": "ferrimagnetic", "kind_of_order_is_decided_in_this_method": true, "net_moment_μB_per_formula_unit": 3.8, "magnetisation_T": 0.2, "site_moments_μB": {"Fe1": -3.37, "Fe2": 3.32, "Rh1": -0.25, "Rh3": 0.24, "Rh4": -0.06, "Rh5": 0.2, "Ga": -0.03}, "spin_polarisation_at_fermi_level_percent": 6, "list_of_orders": [{"order": "the ground state's order (spins opposed in all of the Fe1–Fe2 pairs at 3.78 Å, none of the Fe1–Fe1 pairs at 3.79 Å and none of the Fe2–Fe2 pairs at 7.52 Å)", "energy_meV_per_magnetic_atom": -6.8}, {"order": "spins opposed in half of the Fe1–Fe2 pairs at 3.78 Å, none of the Fe1–Fe1 pairs at 3.79 Å and all of the Fe2–Fe2 pairs at 7.52 Å", "energy_meV_per_magnetic_atom": -6.2}, {"order": "spins opposed in all of the Fe1–Fe2 pairs at 3.78 Å, none of the Fe1–Fe1 pairs at 3.79 Å and all of the Fe2–Fe2 pairs at 7.52 Å", "energy_meV_per_magnetic_atom": -5.1}, {"order": "parallel spins", "energy_meV_per_magnetic_atom": 0}]}, "structure": {"cell": {"a": 3.791, "c": 15.067}, "sites": [["Fe", "1a", 0, 0, 0], ["Fe", "2g", 0, 0, 0.2519], ["Rh", "1c", 0.5, 0.5, 0], ["Rh", "1d", 0.5, 0.5, 0.5], ["Rh", "2h", 0.5, 0.5, 0.2481], ["Rh", "4i", 0, 0.5, 0.1244], ["Rh", "4i", 0, 0.5, 0.3727], ["Ga", "1b", 0, 0, 0.5]], "relaxed_in": "r²SCAN", "starting_structure": "a calculated one from the Alexandria database"}, "ground_state": {"method": "r²SCAN", "program": "dft", "energy_above_hull_meV_per_atom": 47}, "notes_on_the_results": {"notes": ["By their coarse meshes of k-points, the list's energies can be several meV off.", "Spins are opposed in all of the Fe1–Fe2 pairs at 3.80 Å and in none of the Fe1–Fe1 pairs at 5.36 Å.", "This is the lowest state found from 16 collinear starts. The list's distances and energies, per Fe, are from rougher runs with fewer k-points, on the structure relaxed from parallel spins. With the two compared states relaxed and with the full k-points, this state lies 6.3 meV per Fe below parallel spins. The list leaves out further states, from +2.4 up."]}}